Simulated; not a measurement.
{"formula": "Ba8Al10O5(BO3)12", "space_group": "P-1", "property": "point defect", "of": {"defect": "N on O's site", "site": ["O", "2i", 0.2041, 0.8472, 0.3304]}, "method": {"name": "HSE06 supercell at one k-point, with the atoms held where r²SCAN left them after a search in PBEsol, and corrected for its size", "program": "VASP 6.6.1, with our DFT code for the band gap and the permittivities, and pydefect 0.10.1 for the correction"}, "notes": ["The remaining notes are on the crystal's structure and ground state.", "The gap in r²SCAN is typically 20 to 30% too narrow, by our tests."], "caution": "Some of these results are doubtful; see the notes after them.", "values": {"stable_charges": null, "transition_levels": null}, "structure": {"cell": {"a": 9.255, "b": 9.823, "c": 11.109, "alpha": 76.17, "beta": 73.37, "gamma": 78.04}, "sites": [["Ba", "2i", 0.2764, 0.448, 0.8558], ["Ba", "2i", 0.2891, 0.5565, 0.443], ["Ba", "2i", 0.2897, 0.072, 0.4465], ["Ba", "2i", 0.3041, 0.9251, 0.8476], ["Al", "2i", 0.0481, 0.1605, 0.0073], ["Al", "2i", 0.0797, 0.292, 0.7068], ["Al", "2i", 0.0839, 0.7888, 0.7035], ["Al", "2i", 0.3696, 0.863, 0.2045], ["Al", "2i", 0.3973, 0.3659, 0.1866], ["B", "2i", 0.0605, 0.9243, 0.3369], ["B", "2i", 0.0685, 0.426, 0.3344], ["B", "2i", 0.3195, 0.151, 0.0915], ["B", "2i", 0.3823, 0.6585, 0.0601], ["B", "2i", 0.401, 0.2154, 0.6562], ["B", "2i", 0.4035, 0.7153, 0.645], ["O", "1a", 0, 0, 0], ["O", "2i", 0.0344, 0.562, 0.3595], ["O", "2i", 0.0372, 0.0622, 0.3529], ["O", "2i", 0.053, 0.6355, 0.6663], ["O", "2i", 0.0594, 0.1353, 0.6659], ["O", "2i", 0.0593, 0.2857, 0.8665], ["O", "2i", 0.0746, 0.7686, 0.8643], ["O", "2i", 0.2041, 0.8472, 0.3304], ["O", "2i", 0.214, 0.3568, 0.3209], ["O", "2i", 0.2408, 0.1173, 0.0185], ["O", "2i", 0.2741, 0.3138, 0.6346], ["O", "2i", 0.2756, 0.8153, 0.6274], ["O", "2i", 0.3243, 0.2898, 0.0887], ["O", "2i", 0.3624, 0.7981, 0.0747], ["O", "2i", 0.3814, 0.554, 0.1672], ["O", "2i", 0.3953, 0.0429, 0.1674], ["O", "2i", 0.4039, 0.6351, 0.939], ["O", "2i", 0.4217, 0.5838, 0.6215], ["O", "2i", 0.4371, 0.0916, 0.6162], ["O", "2i", 0.4831, 0.2482, 0.7308], ["O", "2i", 0.4957, 0.2475, 0.3013]], "relaxed_in": "r²SCAN", "starting_structure": "a calculated one from the Materials Project"}, "ground_state": {"method": "r²SCAN", "program": "our DFT code", "energy_above_hull_meV_per_atom": 0, "magnetic_order": "none"}, "notes_on_the_results": {"notes": ["Charges from +1 to −1 were calculated, in a supercell of 71 atoms whose images lie 9.3 Å apart. There, at one mean-value k-point, away from Γ, VASP relaxed ten defect structures with PBEsol, and then, with r²SCAN, the best at each charge that the defect held. A relaxation stops, often at its first step in the second functional, once it is predicted to gain under 4 meV more in the first or 8 meV in the second, and that gain is counted. One that runs out of steps may have up to 50 meV left. The size correction (after Kumagai and Oba) uses a static permittivity of 7.8 to 8.7 by axis. Of three sites it is on the one that is lowest at a charge of −1, by 0.33 and 0.83 eV in PBEsol. Its other charges were started only there, and on another site its levels may differ. Of the 21 sites that O has, only three were calculated.", "VASP then ran HSE06 on three of the defect's structures and on the perfect cell, with the atoms held. Those are the states that were stable in r²SCAN or might become so, and the hybrid hasn't tested any other charge. The valence-band top is the perfect cell's highest level, moved by r²SCAN's step from its k-point to the true top, and the gap of 6.2 eV is HSE06's by our DFT code.", "Its levels in HSE06 aren't settled, since not every run finished soundly.", "Counting from the valence-band top, the study from r²SCAN's energies, in the same gap, has (+1/0) at 0.01 eV; (0/−1) at 2.72 eV. Not all of that study's levels are settled.", "These further numbers aren't settled. By HSE06's own states, at 0 and −1, (0/−1) lies 2.68 eV above the valence-band top."], "on_the_method": {"known_error": "Only two deep acceptors' levels were checked, which were 0.06 and 0.13 eV deeper than measured."}}, "run_times": {"this_property": ["Our DFT code, r²SCAN single point (71 atoms, 12 k-points): 17 s on 16 vCPUs (AMD EPYC).", "Our DFT code, HSE06 single point with band energies (71 atoms, 6 k-points, bands at 3 k-points): 6.1 min on 32 vCPUs (AMD EPYC).", "Our DFT code, r²SCAN single point with band energies (71 atoms, 36 k-points, bands at 4 k-points): 32 s on 16 vCPUs (AMD EPYC).", "Our DFT code, r²SCAN DFPT Γ-point phonons, permittivity and Born charges with their ground state (71 atoms, 12 k-points, further k-points of its own for the field's response): 5.9 min on 16 vCPUs (AMD EPYC).", "pydefect, finite-size charge corrections, 11 runs: 2 to 3 s each on 4 vCPUs (AMD EPYC), summing to 26 s.", "Its runs, timed or not, include those on the perfect crystal, and the semilocal search for the defect's structures."]}}